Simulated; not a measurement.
{"formula": "TaTe2", "space_group": "Fmm2", "property": "magnetic moments under pressure", "method": {"name": "r²SCAN+rVV10, from cells of slightly less and more volume with the shape and atoms relaxed, at 0 K", "program": "dft", "known_error": "In our tests of r²SCAN on three strongly magnetic metals, the net moment's fall with pressure was within 12% of the measured one in two of them, but three times too small in YFe₂, and in 29 crystals whose d ln m/d ln V was 1 or more, another meta-GGA found no magnetic order in half, and typically differed by a factor of two in the rest."}, "notes": ["Its molecules, chains or layers are only weakly bound to one another, so the modulus, and any slope per GPa, is rough.", "The values leave out spin–orbit coupling.", "The remaining notes are on the crystal's structure and ground state.", "The magnetic orders were compared without spin–orbit coupling, which is strong on Ta, and can change which is lowest.", "r²SCAN+rVV10 can give a metal moments that are too large, or that the real one lacks, and can choose the wrong order."], "caution": "Some of these results are doubtful; see the notes after them.", "structure": {"cell": {"a": 3.708, "b": 14.279, "c": 6.348}, "sites": [["Ta", "4a", 0, 0, 0], ["Te", "8c", 0, 0.1273, 0.3341]], "relaxed_in": "r²SCAN+rVV10", "starting_structure": "a calculated one from the Alexandria database"}, "values": {"log_moment_slope_with_log_volume": 1.37, "hydrostatic_bulk_modulus_GPa": 28.5}, "ground_state": {"method": "r²SCAN+rVV10", "program": "dft", "energy_above_hull_meV_per_atom": 29, "magnetic_order": "antiferromagnetic"}, "notes_on_the_results": {"notes": ["With 2% less and more volume (steps of 0.02 in ln V), and the shape and atoms relaxed, in the same magnetic order, the pressure changes by +0.62 and −0.52 GPa, which is a bulk modulus of 28.5 GPa. Each 1% of volume changes a by 0.11%, b by 0.71% and c by 0.18%.", "The integral of the spin density's size, which is 0.23 μB per atom, changes by −2.76% when squeezed and by +2.70% when stretched, so d ln m/d ln V is 1.37.", "In this method a strain lowers the structure's energy, so it is mechanically unstable, and these results are for it with its symmetry kept.", "The remaining notes are on the crystal's structure and ground state.", "The crystal lies 29 meV per atom above another structure of this formula, one from the Materials Project in space group C2/m.", "The ground state's bands, in r²SCAN+rVV10, touch or overlap only slightly, and that functional can close a real gap.", "Spin–orbit coupling takes the ground state's density of states at the Fermi level from 0.12 to 0.30 per eV per atom."]}, "run_times": {"this_property": ["r²SCAN+rVV10 relaxation in a fixed cell, 6 runs (12 atoms, 324 k-points, spin-polarised): from 49 s (4 steps) to 1.7 min (3 steps) on 16 vCPUs, summing to 6.9 min."]}}